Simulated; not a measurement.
{"formula": "TlAcUO6", "space_group": "P-31c", "property": "spin–orbit splittings at the band edges", "method": {"name": "r²SCAN with spin–orbit coupling", "program": "dft", "known_error": "In our tests on 11 semiconductors with no atom heavier than tellurium, r²SCAN's split-off energies were typically 5% under the measured ones (in Carrier and Wei, arXiv:cond-mat/0403409), while its gaps are usually too narrow, and its spin splittings have had only one test against measurement (Sakano et al., arXiv:1205.3005)."}, "notes": ["The bands, and so the gap, were made self-consistent with spin–orbit coupling, with no atom moved.", "The crystal has an inversion, which with time reversal keeps every level twofold, so no band's spins are split.", "The remaining notes are on the crystal's structure and ground state.", "Where empty 5f levels set the gap, that in r²SCAN can be far narrower than a hybrid functional's, and we haven't tested it against measurement.", "With spin–orbit coupling a gap in r²SCAN is usually too narrow, so it needn't be nearer the real one than the gap without."], "values": {"r²SCAN_gap_without_the_coupling_eV": 2.27, "r²SCAN_gap_with_the_coupling_eV": 1.92, "valence_top_at": "Γ", "conduction_bottom_at": "Γ", "valence_spin_splitting_meV": 0, "valence_spin_splitting_coefficient_α_eV_Å": 0, "conduction_spin_splitting_meV": 0, "conduction_spin_splitting_coefficient_α_eV_Å": 0}, "structure": {"cell": {"a": 5.692, "c": 10.792}, "sites": [["Tl", "2c", "1/3", "2/3", 0.25], ["Ac", "2b", 0, 0, 0], ["U", "2d", "2/3", "1/3", 0.25], ["O", "12i", 0.024, 0.3686, 0.6404]], "relaxed_in": "r²SCAN", "starting_structure": "a calculated one from the Alexandria database"}, "ground_state": {"method": "r²SCAN", "program": "dft", "energy_above_hull_meV_per_atom": 54, "magnetic_order": "none"}, "notes_on_the_results": {"notes": ["Without the coupling, neither edge is a threefold level that lies clear of the other bands, so no split-off energy is given."]}, "run_times": {"this_property": ["r²SCAN+SOC single point with band energies (18 atoms, 48 k-points, with a search for the band edges over many further k-points): 2.5 min on 16 vCPUs (Intel Xeon)."]}}